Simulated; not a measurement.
{"formula": "Rb2CuBr3", "space_group": "Pnma", "property": "surface energy and band edges", "of": {"face": "(1 0 0)", "termination": "Rb, with Br at 0.62 Å and Br at 1.58 Å beneath it as cut"}, "method": {"name": "r²SCAN+rVV10 on a slab, with HSE06 for the band edges that are marked so", "program": "dft", "known_error": "In our tests on ten faces, ionisation energies were on average 0.4 eV off in HSE06 and 0.8 in r²SCAN, and up to 1.1 and 1.7 too low (MgO), and seven faces' affinities 0.3 and 0.4 eV off on average, and up to 0.9 and 1.2; the surface energy is untested."}, "notes": ["The band edges are the crystal's own, and leave out the face's states in the gap.", "The cut breaks 13.6 Rb–Br (3.38 to 3.44 Å) bonds per nm², for the two new faces together.", "The slab is bare and stoichiometric. A learned potential (PET-OMat) chose its cut and starting positions, from which r²SCAN+rVV10 relaxed it, with its middle held. A reconstruction may have been missed.", "The remaining notes are on the crystal's structure and ground state.", "r²SCAN+rVV10 puts Cu's and Ag's filled d levels too high, so such a compound's gap is typically 1 to 2 eV too narrow, and can close."], "values": {"surface_energy_J_per_m2": 0.33, "ionisation_energy_eV": 3.64, "electron_affinity_eV": 1.32, "ionisation_energy_hse06_eV": 4.67, "electron_affinity_hse06_eV": 1.02, "gap_at_face_eV": 2.11, "filled_surface_states_above_valence_top_eV": 0.21, "tensile_surface_stress_averaged_over_directions_N_per_m": 0.1, "outer_atoms_move_out_from_slab_middle_A": {"Rb": -0.28}}, "structure": {"cell": {"a": 12.979, "b": 4.334, "c": 13.535}, "sites": [["Rb", "4c", 0.0147, 0.25, 0.1749], ["Rb", "4c", 0.1745, 0.25, 0.5249], ["Cu", "4c", 0.2563, 0.25, 0.8103], ["Br", "4c", 0.1368, 0.25, 0.9502], ["Br", "4c", 0.2748, 0.25, 0.2203], ["Br", "4c", 0.4373, 0.25, 0.8625]], "relaxed_in": "r²SCAN+rVV10", "starting_structure": "a calculated one from the Materials Project", "slab": {"atoms": 48, "thickness_A": 26.0, "surface_cell": {"a": 4.33, "b": 13.54, "gamma": 90.0}}}, "ground_state": {"method": "r²SCAN+rVV10", "program": "dft", "energy_above_hull_meV_per_atom": 0, "magnetic_order": "none"}, "run_times": {"this_property": ["The learned potential PET-OMat, first guess at the structure, which DFT may not use (24 atoms): 11 s on 4 vCPUs (AMD EPYC).", "The learned potential PET-OMat, screening and relaxations of candidate slabs, 3 runs (at most 128 atoms): from 37 s (1 face) to 8.8 min (14 faces) on 16 vCPUs, summing to 10 min.", "r²SCAN+rVV10 relaxation in a fixed cell, 8 runs (cell with vacuum): from 16 s (24 atoms, 8 k-points, 4 steps) to 2.0 min (144 atoms, 2 k-points, 5 steps) on 16 vCPUs, summing to 8.3 min.", "r²SCAN+rVV10 single point, 11 runs: from 10 s (24 atoms, 10 k-points, cell with vacuum) to 2.3 min (144 atoms, 4 k-points, cell with vacuum) on 16 vCPUs (AMD EPYC), summing to 9.4 min.", "r²SCAN+rVV10 single point, 4 runs (24 atoms): from 13 s (3 k-points, cell with vacuum) to 24 s (20 k-points) on 4 vCPUs (AMD EPYC), summing to 75 s.", "r²SCAN+rVV10 single point with band energies, 4 runs (cell with vacuum): from 43 s (48 atoms, 10 k-points, bands at 21 k-points) to 7.7 min (144 atoms, 4 k-points, bands at 9 k-points) on 16 vCPUs (AMD EPYC), summing to 15 min.", "r²SCAN+rVV10 single point with band energies (24 atoms, 12 k-points, bands at 1 k-point): 18 s on 4 vCPUs (AMD EPYC).", "HSE06 single point (24 atoms, 12 k-points): 26 s on 32 vCPUs (AMD EPYC).", "HSE06 single point, 4 runs (cell with vacuum): from 20 s (24 atoms, 3 k-points) to 2.3 min (96 atoms, 1 k-point) on 16 vCPUs (AMD EPYC), summing to 4.4 min.", "Together these used 13 vCPU-hours.", "These runs were for 4 cuts of its faces together."]}}